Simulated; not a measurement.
{"formula": "Ga2O3", "crystal": "β-Ga2O3", "space_group": "C2/m", "property": "how much a point defect lowers the lattice thermal conductivity", "of": {"defect": "W on Ga's site", "site": "4i (0.3412, 0, 0.1853)", "charge": 2, "unpaired_electrons": 1, "guest's_distance_from_that_site_in_r²SCAN_Å": 0.02, "masses_amu": {"W": 183.8, "Ga": 69.7}, "1e20_per_cm3_as_percent_of_the_atoms": 0.11}, "series": ["Defects on Ga's site in β-Ga2O3, at a charge of +2, as scatterers of heat", "W on Ga's site in β-Ga2O3, at each charge, as a scatterer of heat", "W on Ga's site in different crystals, at a charge of +2, as a scatterer of heat"], "method": {"programs": "VASP 6.6.1 for the forces, phono3py 4.13 for three-phonon scattering and the Boltzmann equation, FourPhonon 1.3 for four-phonon scattering, and our own scripts for the sum over the three lowest branches, isotope scattering (by Tamura's formula), relaxations, force constants and T-matrix", "steps": ["The defect's spin and starting structure were taken from a separate search of ours in VASP, among several structures. By that search's energies in r²SCAN, set against HSE06's band edges, this is its stable charge for Fermi levels from 1.87 to 3 eV above the valence-band top, in a gap of 4.2 eV.", "It was relaxed in r²SCAN in supercells of 90 and 160 sites, and from r²SCAN's structure in HSE06 and in PBEsol in 90, each at that method's own lattice constants, in a uniform background charge, with its spin held. Its distances and stretching constants are given for the large supercell in r²SCAN, and for the small one in the other two. ", "In each of those, force constants were calculated for the guest and its first neighbours, and for any far-moved or spin-bearing atoms and their neighbours, by moves of ±0.02 Å, with symmetry used for equivalent atoms. In r²SCAN's small supercell that was done for the nearest 16 atoms, out to about the second neighbours, and every method takes the outer ones' part from there. HSE06 and PBEsol take the change from the small supercell to the large one from r²SCAN. Further out, to about 9 Å, the change in the force constants comes from the defect's strain and the pure crystal's third-order constants.", "Each phonon's rate of scattering is the T-matrix's, which holds to all orders for one defect in an endless crystal (after Mingo and others, 2010). It's averaged over the defect's orientations, multiplied by the concentration, and added to the phonon's other rates. A rate that is given for a frequency is a weighted mean over the phonons within about 12% of it, each scaled to it as the fourth power (or within about 20% and as the square, for the pure crystal's). So near a sharp resonance it can be far from the rate at that very frequency. Mass and bonds interfere, so their separate parts don't add up to the whole. A resonance here is a frequency at which one scattering channel's phase shift rises through an odd multiple of π/2, where that channel scatters as strongly as it can. It may be sharp or very broad, and is counted only if the shift goes on by at least 0.1π before it falls back. The shifts are found with the crystal's spectrum smoothed over about 0.2% of its highest frequency, so a resonance that needs a sharper feature of that spectrum, such as a flat band's edge, isn't counted. In 200 tests on coarser grids of frequencies and wavevectors, 96% gave the same result within 3%. In the others the lowest resonance moved by up to 60%, or was found on only one grid.", "The pure crystal was relaxed in each method, at 0 K and with no thermal expansion. HSE06's was relaxed in r²SCAN with the hybrid's change in the forces and stress added, as found in a supercell of 90 atoms.", "Its harmonic force constants come from moving each atom by ±0.02 Å, in r²SCAN in a supercell of 160 atoms. HSE06's and PBEsol's are those, plus the method's own difference from r²SCAN in 90 atoms. Each supercell has one k-point, away from Γ, and a cutoff of 420 eV. The dipoles' long-range part has VASP's Born charges in PBEsol, and the electronic permittivity in r²SCAN from our DFT code. It's multiplied by 1.05 in HSE06 and 0.91 in PBEsol, as fitted to their distant force constants.", "Its third- and fourth-order constants were fitted to the forces in small, randomly shaken supercells, in r²SCAN and in PBEsol. HSE06 has no fit of its own. It takes r²SCAN's, with the third order multiplied by 0.99, the ratio of the two methods' cubic forces in one shaken supercell.", "The conductivity is the lattice's alone, with three-phonon, four-phonon and natural isotope scattering, and is a mean over directions unless one is named. Relaxation times were summed over a mesh of 2,990 wavevectors, except in the three lowest branches, which our own script summed over 6,000 distinct ones that crowd towards Γ. There the three- and four-phonon rates are interpolated, with the three-phonon ones near Γ calculated on meshes two and four times as fine. For longer waves than were calculated, both are taken to fall as the square of the frequency. What the full solution of the Boltzmann equation adds to the relaxation times' result was taken from a mesh of 126 wavevectors, and the tunnelling between branches was added."], "known_error": "This method missed our pass mark against measurements at 300 K. For 11 impurities that give few free carriers, r²SCAN's added thermal resistivity is typically off by a factor of 1.6, either way, where the mark was 1.5. The worst three are off by 2.5 to 3, and the conductivity itself typically by 22%. Of 21 pairs of their samples that differ clearly, 15 are in the right order. A twelfth impurity gave no result. No oxide is in that check. It's much worse for dopants that give free carriers. For five in Si, 3C-SiC and GaN, the measured added resistivity is typically four times r²SCAN's, and can be far more, probably because the carriers' own scattering is left out. So these values aren't those of a crystal with that many free carriers. The change in the force constants is cut off beyond the nearest atoms, in every method alike. Against r²SCAN's own forces for a frozen sound wave, on ten dopants, that put the bonds' part of the scattering off by about 10% in the middle of the acoustic band, and by a typical factor of 1.5 (2.7 at worst) at the lowest frequencies tested, either way. Against published calculations of 12 defects, r²SCAN's added resistivity is within 40% for nine. For three shallow dopants it's about two to four times smaller than theirs, which we haven't explained."}, "results": {"r²SCAN": {"mean_conductivity_at_300_K_without_free_carriers_W_per_m_K": {"pure": 19.0, "1e17 per cm³": 19.0, "1e18 per cm³": 18.9, "1e19 per cm³": 18.3, "1e20 per cm³": 14.8, "1e21 per cm³": 8.18}, "defects_per_cm3_that_lower_it_by": {"a tenth": 3.2e+19, "half": 6.1e+20}, "with_1e20_defects_per_cm3": {"fall_at_300_K_percent": 22, "added_thermal_resistivity_at_300_K_m_K_per_kW": 15, "conductivity_at_300_K_with_part_of_the_scattering_W_per_m_K": {"the change of mass alone": 16.2, "the change of the bonds alone": 16.6}, "other_conductivities_W_per_m_K": {"along a, at 300 K": {"pure": 14.1, "with_defects": 11.2}, "along b, at 300 K": {"pure": 24.5, "with_defects": 18.6}, "across a and b, at 300 K": {"pure": 18.6, "with_defects": 14.5}, "at 200 K": {"pure": 32.5, "with_defects": 22.2}, "at 400 K": {"pure": 13.6, "with_defects": 11.3}, "at 600 K": {"pure": 8.71, "with_defects": 7.7}, "with boundaries that limit free paths to 20 nm, at 300 K": {"pure": 6.17, "with_defects": 5.2}, "with boundaries that limit free paths to 100 nm, at 300 K": {"pure": 10.2, "with_defects": 7.86}, "with boundaries that limit free paths to 1000 nm, at 300 K": {"pure": 15.0, "with_defects": 11.2}}, "below_which_half_of_the_heat_is_carried_by_relaxation_times_at_300_K": {"frequency_THz": {"pure": 2.3}, "free_path_nm": {"pure": 79}}, "mean_scattering_rates_of_phonons_at_300_K_per_ns": {"1 THz": {"by_the_defects": 0.59, "by_their_mass_alone": 0.25, "by_their_bonds_alone": 0.24, "in_the_pure_crystal": 16}, "1.5 THz": {"by_the_defects": 4.6, "by_their_mass_alone": 1.7, "by_their_bonds_alone": 1.5, "in_the_pure_crystal": 36}, "2 THz": {"by_the_defects": 40, "by_their_mass_alone": 9.6, "by_their_bonds_alone": 9.4, "in_the_pure_crystal": 63}, "3 THz": {"by_the_defects": 110, "by_their_mass_alone": 82, "by_their_bonds_alone": 79, "in_the_pure_crystal": 130}, "4 THz": {"by_the_defects": 90, "by_their_mass_alone": 53, "by_their_bonds_alone": 67, "in_the_pure_crystal": 210}, "6 THz": {"by_the_defects": 77, "by_their_mass_alone": 26, "by_their_bonds_alone": 64, "in_the_pure_crystal": 320}}}, "lowest_resonance": {"frequency_THz": 2.4}, "the_guest's_neighbours": [{"to": "1 O", "distance_Å": 1.91, "stretching_constant_eV_per_Å2": 12.2}, {"to": "2 O", "distance_Å": 1.94, "stretching_constant_eV_per_Å2": 14.3}, {"to": "1 O", "distance_Å": 1.95, "stretching_constant_eV_per_Å2": 9.7}, {"to": "2 O", "distance_Å": 2.08, "stretching_constant_eV_per_Å2": 5.3}], "Ga's_neighbours_in_the_pure_crystal": [{"to": "3 O", "distance_Å": 1.95, "stretching_constant_eV_per_Å2": 6.1}, {"to": "1 O", "distance_Å": 2.01, "stretching_constant_eV_per_Å2": 3.3}, {"to": "2 O", "distance_Å": 2.08, "stretching_constant_eV_per_Å2": 1.2}], "principal_stiffnesses_against_moving_that_atom_alone_eV_per_Å2": {"W": [28.8, 34.8, 42.5], "Ga in the pure crystal": [13.7, 18.4, 19.8]}}, "HSE06": {"mean_conductivity_at_300_K_without_free_carriers_W_per_m_K": {"pure": 16.4, "1e17 per cm³": 16.4, "1e18 per cm³": 16.4, "1e19 per cm³": 15.9, "1e20 per cm³": 13.2, "1e21 per cm³": 7.6}, "defects_per_cm3_that_lower_it_by": {"a tenth": 3.9e+19, "half": 7.7e+20}, "with_1e20_defects_per_cm3": {"fall_at_300_K_percent": 20, "added_thermal_resistivity_at_300_K_m_K_per_kW": 15, "conductivity_at_300_K_with_part_of_the_scattering_W_per_m_K": {"the change of mass alone": 14.2, "the change of the bonds alone": 14.6}, "other_conductivities_W_per_m_K": {"along a, at 300 K": {"pure": 12.1, "with_defects": 9.99}, "along b, at 300 K": {"pure": 20.9, "with_defects": 16.5}, "across a and b, at 300 K": {"pure": 16.3, "with_defects": 13.2}, "at 200 K": {"pure": 27.7, "with_defects": 19.8}, "at 400 K": {"pure": 11.8, "with_defects": 10.0}, "at 600 K": {"pure": 7.61, "with_defects": 6.88}, "with boundaries that limit free paths to 20 nm, at 300 K": {"pure": 5.65, "with_defects": 4.86}, "with boundaries that limit free paths to 100 nm, at 300 K": {"pure": 9.04, "with_defects": 7.22}, "with boundaries that limit free paths to 1000 nm, at 300 K": {"pure": 13.1, "with_defects": 10.2}}, "below_which_half_of_the_heat_is_carried_by_relaxation_times_at_300_K": {"frequency_THz": {"pure": 2.2}, "free_path_nm": {"pure": 74}}, "mean_scattering_rates_of_phonons_at_300_K_per_ns": {"1 THz": {"by_the_defects": 0.57, "by_their_mass_alone": 0.25, "by_their_bonds_alone": 0.26, "in_the_pure_crystal": 21}, "1.5 THz": {"by_the_defects": 4.3, "by_their_mass_alone": 1.7, "by_their_bonds_alone": 1.7, "in_the_pure_crystal": 47}, "2 THz": {"by_the_defects": 36, "by_their_mass_alone": 9.9, "by_their_bonds_alone": 13, "in_the_pure_crystal": 82}, "3 THz": {"by_the_defects": 120, "by_their_mass_alone": 89, "by_their_bonds_alone": 85, "in_the_pure_crystal": 160}, "4 THz": {"by_the_defects": 94, "by_their_mass_alone": 55, "by_their_bonds_alone": 71, "in_the_pure_crystal": 280}, "6 THz": {"by_the_defects": 78, "by_their_mass_alone": 27, "by_their_bonds_alone": 66, "in_the_pure_crystal": 380}}}, "lowest_resonance": {"frequency_THz": 2.5}, "the_guest's_neighbours": [{"to": "1 O", "distance_Å": 1.91, "stretching_constant_eV_per_Å2": 12.3}, {"to": "2 O", "distance_Å": 1.93, "stretching_constant_eV_per_Å2": 14.8}, {"to": "1 O", "distance_Å": 1.94, "stretching_constant_eV_per_Å2": 10.4}, {"to": "2 O", "distance_Å": 2.07, "stretching_constant_eV_per_Å2": 5.4}], "Ga's_neighbours_in_the_pure_crystal": [{"to": "2 O", "distance_Å": 1.94, "stretching_constant_eV_per_Å2": 5.8}, {"to": "1 O", "distance_Å": 1.94, "stretching_constant_eV_per_Å2": 5.4}, {"to": "1 O", "distance_Å": 2.01, "stretching_constant_eV_per_Å2": 3.1}, {"to": "2 O", "distance_Å": 2.08, "stretching_constant_eV_per_Å2": 0.8}], "principal_stiffnesses_against_moving_that_atom_alone_eV_per_Å2": {"W": [30.3, 36.1, 43.6], "Ga in the pure crystal": [13.3, 17.4, 19.4]}}, "PBEsol": {"mean_conductivity_at_300_K_without_free_carriers_W_per_m_K": {"pure": 17.2, "1e17 per cm³": 17.2, "1e18 per cm³": 17.1, "1e19 per cm³": 16.6, "1e20 per cm³": 13.5, "1e21 per cm³": 7.49}, "defects_per_cm3_that_lower_it_by": {"a tenth": 3.4e+19, "half": 6.4e+20}, "with_1e20_defects_per_cm3": {"fall_at_300_K_percent": 21, "added_thermal_resistivity_at_300_K_m_K_per_kW": 16, "conductivity_at_300_K_with_part_of_the_scattering_W_per_m_K": {"the change of mass alone": 14.7, "the change of the bonds alone": 15.0}, "other_conductivities_W_per_m_K": {"along a, at 300 K": {"pure": 12.5, "with_defects": 10.0}, "along b, at 300 K": {"pure": 22.4, "with_defects": 17.3}, "across a and b, at 300 K": {"pure": 16.8, "with_defects": 13.3}, "at 200 K": {"pure": 29.1, "with_defects": 20.1}, "at 400 K": {"pure": 12.3, "with_defects": 10.3}, "at 600 K": {"pure": 7.93, "with_defects": 7.06}, "with boundaries that limit free paths to 20 nm, at 300 K": {"pure": 5.83, "with_defects": 4.93}, "with boundaries that limit free paths to 100 nm, at 300 K": {"pure": 9.48, "with_defects": 7.39}, "with boundaries that limit free paths to 1000 nm, at 300 K": {"pure": 13.8, "with_defects": 10.4}}, "below_which_half_of_the_heat_is_carried_by_relaxation_times_at_300_K": {"frequency_THz": {"pure": 2.2}, "free_path_nm": {"pure": 72}}, "mean_scattering_rates_of_phonons_at_300_K_per_ns": {"1 THz": {"by_the_defects": 0.74, "by_their_mass_alone": 0.3, "by_their_bonds_alone": 0.32, "in_the_pure_crystal": 18}, "1.5 THz": {"by_the_defects": 5.9, "by_their_mass_alone": 2.1, "by_their_bonds_alone": 1.8, "in_the_pure_crystal": 40}, "2 THz": {"by_the_defects": 54, "by_their_mass_alone": 13, "by_their_bonds_alone": 12, "in_the_pure_crystal": 70}, "3 THz": {"by_the_defects": 110, "by_their_mass_alone": 75, "by_their_bonds_alone": 78, "in_the_pure_crystal": 140}, "4 THz": {"by_the_defects": 82, "by_their_mass_alone": 48, "by_their_bonds_alone": 62, "in_the_pure_crystal": 230}, "6 THz": {"by_the_defects": 81, "by_their_mass_alone": 22, "by_their_bonds_alone": 72, "in_the_pure_crystal": 350}}}, "lowest_resonance": {"frequency_THz": 2.4}, "the_guest's_neighbours": [{"to": "1 O", "distance_Å": 1.92, "stretching_constant_eV_per_Å2": 12.6}, {"to": "2 O", "distance_Å": 1.94, "stretching_constant_eV_per_Å2": 14.6}, {"to": "1 O", "distance_Å": 1.96, "stretching_constant_eV_per_Å2": 10.1}, {"to": "2 O", "distance_Å": 2.07, "stretching_constant_eV_per_Å2": 5.6}], "Ga's_neighbours_in_the_pure_crystal": [{"to": "3 O", "distance_Å": 1.95, "stretching_constant_eV_per_Å2": 5.7}, {"to": "1 O", "distance_Å": 2.02, "stretching_constant_eV_per_Å2": 3.2}, {"to": "2 O", "distance_Å": 2.08, "stretching_constant_eV_per_Å2": 1.2}], "principal_stiffnesses_against_moving_that_atom_alone_eV_per_Å2": {"W": [28.7, 34.2, 42.4], "Ga in the pure crystal": [12.6, 16.7, 18.4]}}}, "agreement": "At 300 K, 1e20 of these defects per cm³ lower the mean conductivity by 22% in r²SCAN, 20% in HSE06 and 21% in PBEsol. So the methods agree closely on the added resistivity, whose largest value is 1.07 times the smallest. Beside that of the Ga that it replaces, the guest's mean stiffness is 105% higher in r²SCAN, 120% higher in HSE06 and 121% higher in PBEsol. In every method the changes of mass and of the bonds scatter about equally. The lowest resonance is at 2.4 THz in r²SCAN, 2.5 THz in HSE06 and 2.4 THz in PBEsol.", "structure": {"host": {"cell_in_Å": {"r²SCAN": {"a": 12.276, "b": 3.047, "c": 5.822, "β": 103.8}, "HSE06": {"a": 12.285, "b": 3.042, "c": 5.807, "β": 103.736}, "PBEsol": {"a": 12.273, "b": 3.049, "c": 5.811, "β": 103.733}}, "sites_in_r²SCAN": [["Ga", "4i", 0.0907, 0.0, 0.295], ["Ga", "4i", 0.3412, 0.0, 0.1853], ["O", "4i", 0.1647, 0.0, 0.6094], ["O", "4i", 0.1733, 0.0, 0.0629], ["O", "4i", 0.4963, 0.0, 0.7561]], "starting_structure": "a measured one from the Crystallography Open Database"}, "the_guest's_place_in_r²SCAN_as_fractions_of_the_cell": [0.343, 0.0, 0.188], "nearby_atoms_in_r²SCAN_in_Å_from_the_guest_with_x_along_a_and_y_in_the_plane_of_a_and_b": [["W", 0.0, 0.0, 0.0], ["O", 1.89, 0.0, 0.29], ["O", -0.3, -1.52, 1.16], ["O", -0.3, 1.52, 1.16], ["O", -1.86, 0.0, -0.6], ["O", 0.18, -1.53, -1.39], ["O", 0.18, 1.53, -1.39], ["Ga", 0.01, 3.13, -0.05], ["Ga", 0.01, -3.13, -0.04], ["Ga", -1.77, -1.58, -2.17], ["Ga", -1.77, 1.58, -2.17], ["O", 1.1, 0.0, 3.17], ["Ga", 0.11, -1.54, 3.01], ["Ga", 0.11, 1.54, 3.01], ["Ga", -3.33, 0.0, 0.66]]}, "notes": {"on all the methods": ["These values are for this defect alone, spread at random, with no clusters or precipitates. The higher concentrations may be far more than the crystal can dissolve.", "A charged defect comes with free carriers or with other defects that balance its charge, and their own scattering is left out, as is any heat that carriers conduct. For a shallow dopant, the free carriers can scatter more than the dopant does.", "The charge's pull on the ions is included only within the supercell. In 16 tests in r²SCAN, carrying it on to 11 Å by Coulomb's law typically raised the added resistivity by about 10% (from −4 to +21%), so it's probably a little low here, unless other charges screen that pull. The rates at the lowest frequencies typically rose by half, and at most nearly threefold, while some others fell. In 56 more tests it moved the lowest resonance by over 10% in about a tenth, and at most by a factor of two.", "Scattering by the defect's spin, or by its hopping between equivalent distortions, is left out.", "Spin–orbit coupling is left out.", "In r²SCAN, the added resistivity at 1e20 per cm³ changes by 3.5% without the finest mesh of wavevectors, by relaxation times, and by 6.9% if the second neighbours' own force constants come from the strain alone.", "One of the pure crystal's shear moduli can be found from its long waves in two ways, which elasticity requires to agree. As speeds of sound, they differ by 8% in r²SCAN, probably from errors in the supercell's most distant force constants. ", "The pure crystal's own force constants and scattering rates were calculated once beforehand, in 1,291 core-hours, which the runs below leave out.", "VASP prints its BRMIX warning once in a charged cell's first, rough run, since that starts from neutral atoms' density. That one is harmless."]}, "run_times": ["r²SCAN relaxation in VASP, 4 runs (90 to 160 atoms): 843 to 4,351 s each on 32 vCPUs (AMD EPYC, Intel Xeon).", "r²SCAN force constants in VASP, 10 runs (90 to 160 atoms): 1,825 to 6,902 s each on 32 vCPUs (AMD EPYC, Intel Xeon).", "the change in the force constants, and the supercell's stability, 4 runs: 1 to 2 s each on 4 vCPUs (AMD EPYC).", "the T-matrix, and the Boltzmann equation in phono3py, 3 runs: 116 to 165 s each on 16 vCPUs (AMD EPYC, Intel Xeon).", "the scattering's phase shifts, for any resonances, 3 runs: 62 to 66 s each on 16 vCPUs (AMD EPYC, Intel Xeon).", "HSE06 relaxation in VASP, 2 runs (90 atoms): 1,201 to 4,638 s each on 32 vCPUs (AMD EPYC).", "HSE06 single point, with the orbitals' phases, in VASP (90 atoms): 1,469 s on 32 vCPUs (AMD EPYC).", "HSE06 force constants in VASP, 5 runs (90 atoms): 6,870 to 8,315 s each on 32 vCPUs (AMD EPYC, Intel Xeon).", "PBEsol relaxation in VASP (90 atoms): 772 s on 16 vCPUs (Intel Xeon).", "PBEsol force constants in VASP, 2 runs (90 atoms): 2,041 to 2,680 s each on 16 vCPUs (AMD EPYC)."]}